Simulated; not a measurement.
{"formula": "BaAl2O4", "space_group": "P6_322", "property": "core-level shift in X-ray photoemission", "of": {"line": "Ba 3d", "reference": "barium, in space group 229"}, "method": {"name": "r²SCAN without spin–orbit coupling, with a core electron taken out of one atom in a supercell of 42 atoms, and the valence electrons relaxed (ΔSCF). Our own script subtracts the reference crystal's result", "program": "VASP 6.6.1, with our DFT code and pydefect 0.10.1 for a charged supercell's images", "known_error": "In our tests on 16 lines of oxides with a gap, 11 shifts were 0.4 to 1.5 eV above the measured ones, by 1.1 on average, and the others, which were Ti's and those of the narrow-gap Bi₂O₂Se, were up to 0.8 below them."}, "notes": ["The hole leaves the supercell charged. The screening part includes a correction of +0.84 eV for its periodic images, with the electrons' permittivity of 2.8 to 2.9 that our DFT code gives in r²SCAN.", "Counted from the valence band's top, as the known error's measurements of such crystals are too, a shift tells as much of that top as of the atom's charge. Counted from the Fermi level, as most spectra are, the line would lie higher by up to that top's real distance from the conduction band. The top is r²SCAN's, whose error differs between kinds of state, so a small shift between two crystals with unlike tops may be the functional's.", "A positive shift is a higher binding energy than the reference's. The initial-state part is from the level's depth in the ground state, and the screening part is positive where the hole is screened less well than in the reference. Satellites, vibrations and surfaces are left out.", "The level's depth is from the crystal's own cell, and the screening part from two runs of the supercell with the same settings, with the hole and without. There the hole's atom is a species of its own, and the others may have softer PAW files.", "The reference was calculated at its measured structure.", "The remaining notes are on the crystal's structure and ground state.", "The gap in r²SCAN is typically 20 to 30% too narrow, by our tests."], "values": {"binding_energy_from_the_valence_band_top_eV": 778.58, "binding_energy_shift_eV": -1.92, "initial_state_part_eV": -4.23, "screening_part_eV": 2.32, "counted_from": "the valence band's top", "reference_counted_from": "the Fermi level"}, "structure": {"cell": {"a": 5.203, "c": 8.895}, "sites": [["Ba", "2b", 0, 0, 0.25], ["Al", "4f", "1/3", "2/3", 0.0541], ["O", "2c", "1/3", "2/3", 0.25], ["O", "6g", 0.6463, 0, 0]], "relaxed_in": "r²SCAN", "starting_structure": "a calculated one from the Materials Project"}, "ground_state": {"method": "r²SCAN", "program": "our DFT code", "energy_above_hull_meV_per_atom": 0, "magnetic_order": "none"}, "run_times": {"this_property": ["Our DFT code, r²SCAN DFPT permittivity and Born charges with their ground state (14 atoms, 75 k-points, 75-point k-mesh for the density and further k-points of its own for the field's response): 8 s on 16 vCPUs (AMD EPYC).", "pydefect, image-charge correction: 3 s on 4 vCPUs (Intel Xeon).", "Its runs, timed or not, include those on its reference."]}}